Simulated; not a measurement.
{"formula": "Li2In2SiSe6", "space_group": "Cc", "property": "the gap in a hybrid whose exact exchange follows the crystal's screening at every distance", "method": {"name": "a range-separated dielectric-dependent hybrid, starting from the crystal as relaxed in r²SCAN+rVV10", "program": "dft", "run_in": "DD-RSH-CAM with spin–orbit coupling", "in_general": "DD-RSH-CAM (Chen et al., 2018, Phys. Rev. Materials 2, 073803) has full exact exchange at short range, and at long range a share 1/ε∞, by r²SCAN. Elements beyond Ni bring spin–orbit coupling, except beside some lanthanides. Zero-point motion is omitted. On 37 semiconductors without O or Cu, at measured cells, its mean error was 0.16 eV, and plain HSE06's 0.22. Many oxides' gaps are 0.5 to 1 eV too wide. The DFT code gives the permittivity, the screening and the levels. Our own scripts fit the range, and find the band edges, taking levels between the k-mesh's points from a like hybrid of shorter range."}, "values": {"band_gap_by_DD-RSH-CAM_in_eV": 2.95, "excess_of_the_least_direct_gap_over_the_band_gap_by_DD-RSH-CAM_in_eV": 0, "electronic_permittivity_by_r²SCAN": 5.66, "inverse_range_of_the_screening_in_Å⁻¹": 1.17}, "structure": {"cell": {"a": 12.67, "b": 7.368, "c": 12.614, "beta": 109.92}, "sites": [["Li", "4a", 0, 0.1016, 0], ["Li", "4a", 0.2102, 0.3007, 0.6654], ["In", "4a", 0.0222, 0.4035, 0.3127], ["In", "4a", 0.3441, 0.0674, 0.0095], ["Si", "4a", 0.2749, 0.2328, 0.2516], ["Se", "4a", 0.0178, 0.2544, 0.4978], ["Se", "4a", 0.1979, 0.2638, 0.0627], ["Se", "4a", 0.2044, 0.0191, 0.8029], ["Se", "4a", 0.2305, 0.4795, 0.335], ["Se", "4a", 0.3959, 0.2364, 0.6222], ["Se", "4a", 0.4635, 0.2485, 0.3021]], "relaxed_in": "r²SCAN+rVV10", "starting_structure": "a measured one from the Crystallography Open Database"}, "notes_on_the_results": {"notes": ["The DFT code calculated the crystal as relaxed in r²SCAN+rVV10, with no atom moved, and made its orbitals self-consistent in the dielectric-dependent hybrid DD-RSH-CAM. Here its share of exact exchange falls from 100% at short range to 17.7% at long range, and the rest is PBE's. The share is half way down when two electrons are 0.41 Å apart.", "The share at long range is the inverse of the electronic permittivity, which by perturbation theory in r²SCAN is 5.66, the mean of the principal values 5.24, 5.68 and 6.05.", "The inverse range, μ = 1.17 Å⁻¹, is fitted to the screening, as calculated at 1230 wavevectors in the random-phase approximation on r²SCAN's bands.", "Band gap in DD-RSH-CAM, with spin–orbit coupling: 2.95 eV, direct, at Γ. Without the coupling the band gap is 3.00 eV. The change that the coupling makes was found on a coarser k-mesh."]}, "run_times": {"this_calculation": ["r²SCAN DFPT permittivity and Born charges with their ground state (22 atoms, 30 k-points, 30-point k-mesh for the density and further k-points of its own for the field's response): 79 s on 16 vCPUs (AMD EPYC).", "RPA@r²SCAN dielectric matrix at one q-point with its ground state (22 atoms, 3 k-points, 2,309 empty bands, 100 eV screening cutoff): 2.0 min on 16 vCPUs (AMD EPYC).", "DD-RSH-CAM single point (22 atoms, 24 k-points): 2.0 min on 32 vCPUs (AMD EPYC).", "DD-RSH-CAM single point (22 atoms, 9 k-points): 3.5 min on 16 vCPUs (Intel Xeon).", "DD-RSH-CAM's screened stand-in single point with band energies (22 atoms, 24 k-points, bands at 2 k-points): 3.0 min on 32 vCPUs (AMD EPYC).", "DD-RSH-CAM's screened stand-in single point with band energies (22 atoms, 9 k-points, bands at 5 k-points): 2.5 min on 16 vCPUs (AMD EPYC).", "r²SCAN+SOC single point with band energies (22 atoms, 15 k-points, with a search for the band edges over many further k-points): 68 s on 16 vCPUs (Intel Xeon).", "DD-RSH-CAM+SOC single point (22 atoms, 9 k-points): 7.4 min on 32 vCPUs (AMD EPYC).", "DD-RSH-CAM's screened stand-in+SOC single point with band energies (22 atoms, 9 k-points, bands at 1 k-point): 6.1 min on 32 vCPUs (AMD EPYC).", "Together these used 13 vCPU-hours."]}}